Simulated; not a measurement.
{"formula": "CsNS2O4F2", "space_group": "P2_1/c", "property": "electric field gradients and quadrupole couplings", "method": {"name": "r²SCAN", "program": "dft", "known_error": "In our tests on 74 crystals, 83 quadrupole couplings of various elements lay typically 10% from the measured ones, and within 25% four times in five, though small ones can be far off."}, "notes": ["The gradients are for atoms at rest. Vzz is the tensor's principal value of largest size. A coupling is the size of eQVzz/h, for the isotope's tabulated quadrupole moment Q (Stone, IAEA, INDC(NDS)-0833, 2021). A site's number counts its element's sites in the structure's order.", "The remaining notes are on the crystal's structure and ground state.", "The gap in r²SCAN is typically 20 to 30% too narrow, by our tests."], "values": {"sites": {"Cs": {"Vzz_1e21_V_per_m2": -2.94, "asymmetry": 0.69, "isotope": "133Cs", "quadrupole_coupling_size_MHz": 0.244, "highest_NQR_line_MHz": 0.05}, "N": {"Vzz_1e21_V_per_m2": 9.09, "asymmetry": 0.59, "Vzz_axis": "at 30° to its shortest bond (to S)", "isotope": "14N", "quadrupole_coupling_size_MHz": 4.49, "highest_NQR_line_MHz": 4.04}, "S1": {"Vzz_1e21_V_per_m2": 9.51, "asymmetry": 0.41, "isotope": "33S", "quadrupole_coupling_size_MHz": 16.0, "highest_NQR_line_MHz": 8.2}, "S2": {"Vzz_1e21_V_per_m2": 9.86, "asymmetry": 0.37, "isotope": "33S", "quadrupole_coupling_size_MHz": 16.5, "highest_NQR_line_MHz": 8.46}, "O1": {"Vzz_1e21_V_per_m2": 12.2, "asymmetry": 0.17, "isotope": "17O", "quadrupole_coupling_size_MHz": 7.55, "highest_NQR_line_MHz": 2.25}, "O2": {"Vzz_1e21_V_per_m2": 12.1, "asymmetry": 0.16, "isotope": "17O", "quadrupole_coupling_size_MHz": 7.5, "highest_NQR_line_MHz": 2.24}, "O3": {"Vzz_1e21_V_per_m2": 12.3, "asymmetry": 0.14, "isotope": "17O", "quadrupole_coupling_size_MHz": 7.6, "highest_NQR_line_MHz": 2.27}, "O4": {"Vzz_1e21_V_per_m2": 12.3, "asymmetry": 0.17, "isotope": "17O", "quadrupole_coupling_size_MHz": 7.58, "highest_NQR_line_MHz": 2.26}, "F1": {"Vzz_1e21_V_per_m2": 23.7, "asymmetry": 0.04}, "F2": {"Vzz_1e21_V_per_m2": 23.4, "asymmetry": 0.06}}}, "structure": {"cell": {"a": 7.913, "b": 8.479, "c": 12.163, "beta": 120.49}, "sites": [["Cs", "4e", 0.2328, 0.2422, 0.0901], ["N", "4e", 0.3888, 0.7092, 0.4466], ["S", "4e", 0.2152, 0.6044, 0.3447], ["S", "4e", 0.3595, 0.6827, 0.041], ["O", "4e", 0.0943, 0.535, 0.3882], ["O", "4e", 0.1773, 0.5986, 0.9849], ["O", "4e", 0.2885, 0.5091, 0.2815], ["O", "4e", 0.4619, 0.1011, 0.3778], ["F", "4e", 0.0734, 0.7275, 0.24], ["F", "4e", 0.3409, 0.693, 0.6335]], "relaxed_in": "r²SCAN", "starting_structure": "a calculated one from the Materials Project"}, "ground_state": {"method": "r²SCAN", "program": "dft", "energy_above_hull_meV_per_atom": 105, "magnetic_order": "none"}, "notes_on_the_results": {"notes": ["By Löwdin's projections, N's p orbital along the axis of Vzz holds 1.15 electrons, and the two across it 1.59 each on average. These counts move charge from anions to cations, so they compare only between sites with like neighbours, and to about 0.03 electron. In our tests such counts followed large changes of a gradient, but not always those of about 10%."]}, "run_times": {"this_property": ["r²SCAN single point with electric field gradients (40 atoms, 60 k-points): 20 s on 16 vCPUs (AMD EPYC).", "r²SCAN single point (40 atoms, 60 k-points): 35 s on 16 vCPUs (AMD EPYC).", "Together these used 15 vCPU-minutes."]}}